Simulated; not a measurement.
{"formula": "Cu2O", "space_group": "Pn-3m", "property": "a dopant's or impurity's charge states, levels and formation energy", "of": {"defect": "W on Cu's site"}, "series": ["Guests on Cu's site in Cu2O (Pn-3m)", "W on Cu's site in different crystals"], "results": {"r²SCAN": {"method": {"name": "r²SCAN supercell at one k-point, searched from several starting structures in PBEsol, corrected for its size, and set against HSE06's band edges, with the energies of the states that are stable or nearly so from a larger supercell of 120 atoms", "program": "VASP 6.6.1 for the supercells and the alignment of the band edges, and our DFT code for the host's permittivities, gap in HSE06 and competing phases, with our own scripts for the search, the relaxations and the size correction", "known_error": "As it's run here, against 33 measured levels of 4d and 5d metals on a site (21 in Si or Ge), this method was 0.18 eV off on average, or 14% of the gap (35% at worst), and mostly too high, where guessing mid-gap is 26% off. Any that it didn't find in the gap (5) count as at its edge. That passed our mark. The tests of the method as it's run here weren't blind: the calculation, and our rules for which values count, were refined after results on those cases had been seen, though nothing was fitted to them. Formation energies were checked only for 8 interstitial 3d metals in Si, and were 0.43 eV (16%) from measured ones on average, and mostly too low.", "formation_energies": "They are VASP's, all lowered by 0.02 eV, which is our DFT code's difference from it on single points at a charge of +1, each with its own elements. That is because VASP's PAW files here are lighter."}, "values": {"host_band_gap_in_HSE06_eV": 2.03, "stable_charges": [1, 0, -1], "transition_levels": [{"charges": "+1/0", "above_valence_band_eV": 1.21, "below_conduction_band_eV": 0.82}, {"charges": "0/-1", "above_valence_band_eV": 1.42, "below_conduction_band_eV": 0.61}], "formation_energy_with_fermi_level_at_valence_band_top_eV": {"+2": 5.71, "+1": 5.44, "0": 6.66, "-1": 8.08}, "formation_energy_with_fermi_level_in_mid_gap_eV": 6.46, "growth_for_these_energies": {"favours_the_defect": "most", "chemical_potentials_from_elements_at_0_K_eV": {"W": -4.55, "Cu": 0.0}, "in_equilibrium_with": ["the phases into which the crystal would decompose, in its place", "elemental Cu", "solid CuO from the Materials Project", "solid WO₃ from the Materials Project"]}, "unpaired_electrons": {"+1": 2, "0": 1, "-1": 0}}, "bader_charges": {"method": "Bader's partition of r²SCAN's density in our DFT code, on VASP's structures and spins, in units of e. They are usually much smaller than formal charges.", "by_the_cell's_charge": {"+1": {"guest": 1.43, "atom_that_it_replaces": 0.57, "nearest_neighbours": [{"element": "O", "count": 2, "mean_charge": -1.1, "in_the_perfect_crystal": -1.15}]}, "0": {"guest": 1.28, "atom_that_it_replaces": 0.57, "nearest_neighbours": [{"element": "O", "count": 2, "mean_charge": -1.12, "in_the_perfect_crystal": -1.15}]}, "−1": {"guest": 1.17, "atom_that_it_replaces": 0.57, "nearest_neighbours": [{"element": "O", "count": 2, "mean_charge": -1.13, "in_the_perfect_crystal": -1.15}]}}}, "second_code": {"method": "Our DFT code repeated the stable states in r²SCAN as single points on VASP's structures and spins, with its own PAW files and its own energies of the elements. It then searched each for a lower electronic state, with the spin free and the atoms held. The structures, the band edges, any change in a larger supercell and any hydrogen-like estimate are taken from the first calculation, so those aren't checked.", "levels_above_valence_band": {"(+1/0)": {"VASP_eV": 1.21, "dft_eV": 1.23, "difference_as_percent_of_the_gap": 0.8}, "(0/−1)": {"VASP_eV": 1.42, "dft_eV": 1.43, "difference_as_percent_of_the_gap": 0.2}}, "formation_energy_from_the_elements_in_mid_gap": {"VASP_eV": 1.93, "dft_eV": 1.91, "difference_as_percent": -0.9}, "search_by_charge": {"+1": "It found no state more than 0.05 eV lower.", "0": "It found no state more than 0.05 eV lower.", "−1": "It found no state more than 0.05 eV lower."}}, "g0w0": {"method": "Our DFT code ran G₀W₀ from r²SCAN, without spin–orbit coupling, on the host's own cell, with a k-mesh of 4×4×4, and on the defect's closed shells, with the supercell's 54 sites and one k-point. A closed shell's quasiparticle gives the level with the atoms held, and our own code corrects that for the cell's size, taking its charge as a point. VASP's energy of the relaxation that follows is added where an electron leaves, and subtracted where one arrives. A level that takes several electrons at once is the mean of its steps. These levels weren't converged in the cell's size or checked against measurements, and a d or f level can depend strongly on the functional from which G₀W₀ starts.", "host's_gap_eV": 1.7, "levels": {"(0/−1)": {"r²SCAN's_level_as_percent_of_HSE06's_gap": 70, "doubt": "Our DFT code warned of this quasiparticle, or it mixes several of r²SCAN's orbitals.", "G₀W₀'s_level_above_its_valence_band_eV": 1.13, "as_percent_of_its_gap": 67, "steps": [{"from_charge": -1, "to_charge": 0, "G₀W₀'s_level_with_the_atoms_held_eV": 1.26, "r²SCAN's_relaxation_energy_eV": 0.1, "change_in_a_larger_supercell_eV": -0.23}]}}}}, "HSE06": {"method": {"name": "HSE06 supercell at one k-point, with the atoms relaxed from where r²SCAN left them after a search in PBEsol, and corrected for its size, with r²SCAN's changes of energy in a larger supercell of 120 atoms", "program": "Our DFT code, after the semilocal runs in VASP 6.6.1, with our own scripts for the search, the relaxations and the size correction", "known_error": "As it's run here, against 33 measured levels of 4d and 5d metals on a site (21 in Si or Ge), this method was 0.12 eV off on average, or 10% of the gap (32% at worst), and mostly too high, where guessing mid-gap is 26% off. Any that it didn't find in the gap (6) count as at its edge. That passed our mark. The tests of the method as it's run here weren't blind: the calculation, and our rules for which values count, were refined after results on those cases had been seen, though nothing was fitted to them."}, "values": {"host_band_gap_eV": 2.03, "stable_charges": [2, 1, 0, -1], "transition_levels": [{"charges": "+2/+1", "above_valence_band_eV": 0.11, "below_conduction_band_eV": 1.92}, {"charges": "+1/0", "above_valence_band_eV": 1.02, "below_conduction_band_eV": 1.01}, {"charges": "0/-1", "above_valence_band_eV": 1.37, "below_conduction_band_eV": 0.67}]}}, "DD-RSH-CAM": {"method": {"name": "DD-RSH-CAM supercell at one k-point, with the atoms relaxed from where r²SCAN left them after a search in PBEsol, and also from where the other hybrid did, and corrected for its size, with r²SCAN's changes of energy in a larger supercell of 120 atoms", "program": "Our DFT code, after the semilocal runs in VASP 6.6.1, with our own scripts for the search, the relaxations and the size correction", "known_error": "As it's run here, against 31 measured levels of 4d and 5d metals on a site (21 in Si or Ge), this method was 0.17 eV off on average, or 13% of the gap (32% at worst), and mostly too high, where guessing mid-gap is 25% off. Any that it didn't find in the gap (6) count as at its edge. That passed our mark. It gave no value for 2 more. The tests of the method as it's run here weren't blind: the calculation, and our rules for which values count, were refined after results on those cases had been seen, though nothing was fitted to them."}, "values": {"host_band_gap_eV": 2.34, "stable_charges": null, "transition_levels": [{"charges": "+1/-1", "above_valence_band_eV": null, "below_conduction_band_eV": null}]}}}, "agreement": "The functionals r²SCAN and HSE06 agree that this defect can turn positive (a donor level) or negative (an acceptor level), but not on its charges: in r²SCAN it is stable at a charge of +1, 0 and −1; in HSE06 at +2, +1, 0 and −1. A level counts here however deep it is, and needn't dope the crystal. The defect has no settled list of charges in DD-RSH-CAM. Of the levels that can be compared, (+1/0) differs most: r²SCAN and HSE06 put it 60% and 50% of the way up their gaps, and differ by 10% of the gap. Levels that aren't settled in DD-RSH-CAM are left out of this comparison, and may differ more. These results aren't independent: the hybrids start from r²SCAN's structures and spins, or from each other's, and try no other charge, and r²SCAN takes HSE06's band edges.", "formation_energy_from_the_elements_in_mid_gap": {"about": "The guest comes from its element at 0 K, and any atom that it replaces returns to its own, so no compound limits their chemical potentials. The Fermi level is in the middle of HSE06's gap, and each method has its own lowest charge there. The elements have r²SCAN's structures and magnetic orders in each method, but for weak moments and moves worth under 0.05 eV, and any change that r²SCAN found in a larger supercell is added in each. Unless it's noted otherwise, the r²SCAN and rev-vdW-DF2 values are VASP's, shifted by our DFT code's difference from it on single points in r²SCAN. The HSE06 value comes from the same code and supercells as its levels, with no dispersion forces. The rev-vdW-DF2 value comes from single points in VASP on r²SCAN's structures and spins, at each charge within 0.5 eV of the lowest in r²SCAN. HSE06's and rev-vdW-DF2's formation energies haven't been checked against measurements. HSE06's value rests on elemental W, and a hybrid is poorly suited to a metal with partly filled d bands.", "r²SCAN": {"program": "VASP, shifted towards our DFT code", "charge": 1, "energy_eV": 1.91}, "HSE06": {"program": "our DFT code", "charge": 1, "energy_eV": 3.07, "by_charge_with_fermi_level_at_valence_band_top_eV": {"+2": 1.94, "+1": 2.05, "0": 3.08, "−1": 4.44}}, "rev-vdW-DF2": {"program": "VASP, shifted towards our DFT code", "charge": 1, "energy_eV": 1.88}, "agreement": {"on_the_sign": "they agree", "spread_eV": 1.19, "spread_as_percent_of_the_mean_size": 52}}, "explaining_quantities": {"about": "These are for the first supercell, and the charges that came out stable, except those whose energy is only an estimate. Each functional relaxes from the last one's structure, and stops once it's predicted to gain under 8 meV more (16 in r²SCAN, after its first step), so distances may be a few hundredths of an Å off its own minimum, or still the last one's. One k-point can split bonds that should be equal, by as much as 6% for a soft centre in a narrow gap, and so a splitting of that size doesn't show a real distortion. A guest's move off its site may be false too. Orbitals are Kohn–Sham ones at the supercell's one k-point, which misses the band edges, and count from that functional's own valence-band top with no correction for the cell's charge, so they aren't transition levels. The nearest atoms needn't all be bonded.", "host_band_edges_on_r²SCAN's_structure_with_the_mean_potentials_aligned": {"r²SCAN": {"valence_band_top_eV": 0.0, "conduction_band_bottom_eV": 0.79}, "HSE06": {"valence_band_top_eV": -0.82, "conduction_band_bottom_eV": 1.21}}, "host_static_permittivity_in_r²SCAN_principal_values": [9.2, 9.2, 9.2], "r²SCAN": {"moments_and_shares": "within VASP's atomic spheres", "nearest_atoms_of_the_replaced_atom_Å": {"O": [1.84, 1.84]}, "by_charge": {"+1": {"nearest_atoms_Å": {"O": [1.76, 1.98]}, "guest_off_its_site_Å": 0.34, "largest_move_of_a_host_atom_Å": 1.68, "the_cell's_moment_μB": 2, "moment_on_the_guest_μB": 1.18, "highest_filled_orbital": {"eV": -0.18, "percent_on_the_guest": 11}, "lowest_empty_orbital": {"eV": 0.46, "percent_on_the_guest": 36}}, "0": {"nearest_atoms_Å": {"O": [1.77, 2.0]}, "guest_off_its_site_Å": 0.5, "largest_move_of_a_host_atom_Å": 1.7, "the_cell's_moment_μB": 1, "moment_on_the_guest_μB": 0.6, "highest_filled_orbital": {"eV": 0.16, "percent_on_the_guest": 30}, "lowest_empty_orbital": {"eV": 0.76, "percent_on_the_guest": 35}}, "-1": {"nearest_atoms_Å": {"O": [1.75, 1.99]}, "guest_off_its_site_Å": 0.48, "largest_move_of_a_host_atom_Å": 1.68, "the_cell's_moment_μB": 0, "highest_filled_orbital": {"eV": 0.53, "percent_on_the_guest": 36}, "lowest_empty_orbital": {"eV": 1.16, "percent_on_the_guest": 10}}}}, "HSE06": {"moments_and_shares": "Hirshfeld's and Voronoi's, in our DFT code", "nearest_atoms_of_the_replaced_atom_Å": {"O": [1.84, 1.84]}, "by_charge": {"+2": {"nearest_atoms_Å": {"O": [1.88, 1.88]}, "guest_off_its_site_Å": 0.23, "largest_move_of_a_host_atom_Å": 0.17, "the_cell's_moment_μB": 3, "moment_on_the_guest_μB": 1.62, "highest_filled_orbital": {"eV": -0.06, "percent_on_the_guest": 15}, "lowest_empty_orbital": {"eV": 1.57, "percent_on_the_guest": 45}}, "+1": {"nearest_atoms_Å": {"O": [1.72, 1.97]}, "guest_off_its_site_Å": 0.33, "largest_move_of_a_host_atom_Å": 1.66, "the_cell's_moment_μB": 2, "moment_on_the_guest_μB": 1.26, "highest_filled_orbital": {"eV": -0.15, "percent_on_the_guest": 6}, "lowest_empty_orbital": {"eV": 1.47, "percent_on_the_guest": 35}}, "0": {"nearest_atoms_Å": {"O": [1.73, 1.98]}, "guest_off_its_site_Å": 0.48, "largest_move_of_a_host_atom_Å": 1.67, "the_cell's_moment_μB": 1, "moment_on_the_guest_μB": 0.67, "highest_filled_orbital": {"eV": 0.47, "percent_on_the_guest": 33}, "lowest_empty_orbital": {"eV": 1.83, "percent_on_the_guest": 32}}, "-1": {"nearest_atoms_Å": {"O": [1.73, 1.98]}, "guest_off_its_site_Å": 0.47, "largest_move_of_a_host_atom_Å": 1.65, "the_cell's_moment_μB": 0, "highest_filled_orbital": {"eV": 0.92, "percent_on_the_guest": 37}, "lowest_empty_orbital": {"eV": 2.33, "percent_on_the_guest": 10}}}}, "DD-RSH-CAM": {"moments_and_shares": "Hirshfeld's and Voronoi's, in our DFT code", "nearest_atoms_of_the_replaced_atom_Å": {"O": [1.84, 1.84]}, "by_charge": {"+3": {"is_settled": false, "nearest_atoms_Å": {"O": [1.89, 1.89]}, "guest_off_its_site_Å": 0.11, "largest_move_of_a_host_atom_Å": 0.14, "the_cell's_moment_μB": 2, "moment_on_the_guest_μB": 1.06, "highest_filled_orbital": {"eV": 1.73, "percent_on_the_guest": 3}, "lowest_empty_orbital": {"eV": 2.99, "percent_on_the_guest": 1}}, "+1": {"is_settled": false, "nearest_atoms_Å": {"O": [1.72, 1.9]}, "guest_off_its_site_Å": 0.21, "largest_move_of_a_host_atom_Å": 1.6, "the_cell's_moment_μB": 2, "moment_on_the_guest_μB": 0.94, "highest_filled_orbital": {"eV": 0.95, "percent_on_the_guest": 8}, "lowest_empty_orbital": {"eV": 2.81, "percent_on_the_guest": 27}}, "-1": {"is_settled": false, "nearest_atoms_Å": {"O": [1.72, 1.95]}, "guest_off_its_site_Å": 0.45, "largest_move_of_a_host_atom_Å": 1.62, "the_cell's_moment_μB": 0, "highest_filled_orbital": {"eV": 1.19, "percent_on_the_guest": 42}, "lowest_empty_orbital": {"eV": 2.81, "percent_on_the_guest": 8}}}}}, "structure": {"host": {"relaxed_in": "r²SCAN", "relaxed_by": "our DFT code", "origin_choice": 2, "cell": {"a": 4.247}, "sites": [["Cu", "4b", 0, 0, 0], ["O", "2a", 0.25, 0.25, 0.25]], "starting_structure": "a measured one from the Crystallography Open Database"}, "defect_in_r²SCAN": {"supercell_vectors_Å": [[0.0, -4.247, -8.493], [-8.493, 0.0, 4.247], [-4.247, 8.493, 0.0]], "the_16_nearest_atoms_from_the_guest_by_charge_Å": {"+1": [["O", 1.57, 0.44, -0.67], ["O", -1.21, -1.16, -1.05], ["Cu", -0.24, 1.76, 1.81], ["Cu", 1.49, 0.16, 2.14], ["Cu", 1.81, 2.14, 0.35], ["Cu", -2.1, 1.88, -0.2], ["Cu", -0.07, -2.18, 1.82], ["Cu", -2.25, -0.19, 1.95], ["Cu", -0.17, 1.88, -2.44], ["Cu", -2.2, -0.08, -2.22], ["Cu", -0.24, -2.28, -2.21], ["Cu", 2.1, -2.44, -0.35], ["Cu", -2.21, -2.43, -0.12], ["Cu", 2.18, -0.37, -2.6], ["O", -1.16, 3.0, -1.35], ["O", -1.22, -1.31, 3.0]], "0": [["O", 1.66, 0.41, -0.47], ["O", -1.29, -1.16, -0.99], ["Cu", 1.11, -0.22, 2.2], ["Cu", -0.43, 1.74, 1.72], ["Cu", 1.41, 2.29, 0.09], ["Cu", -0.37, 1.83, -2.28], ["Cu", -2.4, 1.83, -0.16], ["Cu", -0.34, -2.35, 1.91], ["Cu", 1.83, -2.56, -0.3], ["Cu", -2.46, -0.3, 1.99], ["Cu", -0.37, -2.3, -2.19], ["Cu", -2.38, -0.15, -2.13], ["Cu", 1.93, -0.5, -2.54], ["Cu", -2.34, -2.41, -0.08], ["O", 0.71, 0.71, -3.32], ["O", -1.47, 2.98, -1.32]], "-1": [["O", 1.65, 0.37, -0.44], ["O", -1.29, -1.14, -1.01], ["Cu", 1.1, -0.2, 2.21], ["Cu", -0.41, 1.71, 1.78], ["Cu", 1.31, 2.28, 0.01], ["Cu", -2.32, 1.83, -0.12], ["Cu", -0.37, 1.85, -2.29], ["Cu", -0.33, -2.29, 1.88], ["Cu", 1.83, -2.56, -0.29], ["Cu", -2.42, -0.3, 2.0], ["Cu", -2.36, -0.06, -2.11], ["Cu", -0.35, -2.27, -2.18], ["Cu", 1.94, -0.5, -2.53], ["Cu", -2.3, -2.37, -0.05], ["O", 0.74, 0.72, -3.32], ["O", -1.5, 3.03, -1.36]]}}}, "notes": {"on all the methods": ["Charges from +3 to −1 were calculated, in a supercell of 54 atoms whose images lie 9.5 Å apart. There, at one mean-value k-point, away from Γ, VASP relaxed 66 defect structures with PBEsol, and then, with r²SCAN, the best at each charge that the defect held. A relaxation stops, often at its first step in the second functional, once it is predicted to gain under 4 meV more in the first or 8 meV in the second (16 after its first step), and that gain is counted. One that runs out of steps may have up to 50 meV left. The size correction (after Kumagai and Oba) uses a static permittivity of 9.2. Of the structures in PBEsol, 40 began from random distortions, at charges of +2, +1, 0 and −1, and one of these came to no usable end. Where PBEsol left other forms near the best there, the lowest few were relaxed in r²SCAN too. That stage found no clearly lower state that is counted.", "Only the nearest neighbours are listed, so longer bonds may be left out.", "Every value leaves out spin–orbit coupling, which in r²SCAN narrows the host's gap by 0.09 eV (11%). It is strong in the 5d shell of W, so any level or spin that involves that shell is less sure.", "The host was relaxed with its symmetry kept. On a coarser k-mesh that both codes took, VASP's gap with the supercell's PAW files differs from our DFT code's in HSE06 by +0.007 eV (+0.4%), and in DD-RSH-CAM by +0.018 eV (+0.8%).", "DD-RSH-CAM's share of exact exchange comes from the electronic permittivity in r²SCAN, and wasn't made self-consistent. Fitted to the screening in the random-phase approximation on r²SCAN's bands, its inverse range is 1.37 Å⁻¹.", "The search can still miss a lower structure. In 91 settled defects of a random sample, twelve further random starting structures at each charge that they held lowered the least energy at some Fermi level by over 0.1 eV in 11, in r²SCAN's first supercell. The median of those falls was 0.4 eV (17% of the gap), and the largest 1.9 eV. Counting unstable charges too, 27 of 424 states fell by over 0.1 eV. This record's values include no such further random structures.", "To scale any error here, 0.1 eV is 4.9% of this crystal's gap in HSE06. The tests and other runs of ours that the methods' notes cite mostly used earlier builds of the programs."], "on r²SCAN": ["Aligned by the mean electrostatic potential, HSE06's valence-band top lies 0.82 eV below r²SCAN's, and its conduction-band bottom 0.42 eV above r²SCAN's, whose gap is 0.79 eV with the supercell's settings. Unless it is said below, a deep level stays put while those edges move, so its depth changes by that edge's shift.", "With r²SCAN, VASP also relaxed the states that are stable or nearly so in a larger supercell, of 120 atoms whose images lie 12.7 Å apart, and corrected them likewise. That changed their energies by +0.07 eV at +2, −0.21 eV at +1, 0.00 eV at 0 and −0.22 eV at −1. The results include those changes, while the structures are the first cell's. Any other charge takes the change of the nearest one that was repeated. Counting from the valence-band top, the first cell alone gave (+2/+1) at 0.01 eV; (+1/0) at 1.00 eV; (0/−1) at 1.65 eV. A still larger cell might move (+1/0), (0/−1) and the formation energy by up to as much again, either way.", "At a charge of +1, with two unpaired electrons and 56% of the atoms' spin on one W, it has 2 O at 1.76 to 1.98 Å, where Cu had 2 O at 1.84 Å, and lies 0.3 Å off the site, and one O atom has moved 1.7 Å off its site. At a charge of 0, with one unpaired electron and 57% of the atoms' spin on one W, it has 2 O at 1.77 to 2.00 Å, where Cu had 2 O at 1.84 Å, and lies 0.5 Å off the site, and one O atom has moved 1.7 Å off its site. At a charge of −1, it has 2 O at 1.75 to 1.99 Å, where Cu had 2 O at 1.84 Å, and lies 0.5 Å off the site, and one O atom has moved 1.7 Å off its site.", "These energies put the crystal 34 meV per atom above its competing phases of other formulas, so it is taken as level with them, which narrows the chemical potentials' range or fixes them.", "At a charge of 0 the defect can capture a hole from the valence-band top, which frees 1.21 eV. Its luminescence isn't settled, since its relaxation energy depends too much on the supercell. The atoms then move, by 7.0 amu^½ Å in mass-weighted distance. Any error in HSE06's gap passes into these energies.", "Where W has a partly filled d or f shell, its levels are less sure, since r²SCAN misplaces such a shell.", "With the Fermi level at the valence-band top, the formation energy is 6.63 eV at a charge of +3. By these runs that charge is never stable, and in a larger cell the defect may not keep it.", "O₂ is taken as no richer than at 1000 K and 1 bar, and all else is at 0 K.", "The charge 0 is stable by only 0.10 eV, which is within this method's error, so it may not be stable at all.", "The chemical potentials rest on energies at 0 K in r²SCAN, by our DFT code, of the elements, the host and any competing phases, each relaxed within its symmetry and searched for lower magnetic states in small cells. Those phases were picked from lists of known and predicted crystals by earlier calculations and learned potentials' estimates, so one may have been missed. Unmeasured cells that seem to be only the host with a little of the guest weren't counted."], "on HSE06": ["Our DFT code then relaxed the perfect cell and five of the defect's structures in HSE06, on the same lattice. The perfect cell's atoms moved by up to 0.01 Å, which gained 0.01 eV, and the defect's structures were given the same moves beforehand. The valence-band top is the perfect cell's highest level, moved by HSE06's step from its k-point to the true top, and the gap of 2.0 eV is HSE06's by our DFT code.", "At each structure's end our DFT code searched for a lower electronic state, with the net spin free. The atoms were held in that search, so it can miss a state that is lower only once they have moved. For the states that count it found none more than 0.03 eV lower.", "With r²SCAN, VASP also relaxed the states that are stable or nearly so in a larger supercell, of 120 atoms whose images lie 12.7 Å apart, and corrected them likewise. That changed their energies by +0.07 eV at +2, −0.21 eV at +1, 0.00 eV at 0 and −0.22 eV at −1. HSE06 wasn't run in that cell, and its energies at those charges are given the same changes. A still larger cell might move a level by up to as much again, either way. Any other charge takes the change of the nearest one that was repeated.", "As the Fermi level rises through the gap, the defect's charge goes from +2 to +1, then 0, then −1. (+2/+1) lies 0.11 eV above the valence-band top and 1.92 eV below the conduction-band bottom. (+1/0) lies 1.02 eV above the valence-band top and 1.01 eV below the conduction-band bottom. (0/−1) lies 1.37 eV above the valence-band top and 0.67 eV below the conduction-band bottom.", "Counting from the valence-band top, the study from r²SCAN's energies, in the same gap, has (+1/0) at 1.21 eV; (0/−1) at 1.42 eV.", "At a charge of +2, with three unpaired electrons and 48% of the atoms' spin on one W, it has 2 O at 1.88 Å, where Cu had 2 O at 1.84 Å. At a charge of +1, with two unpaired electrons and 56% of the atoms' spin on one W, it has 2 O at 1.72 to 1.97 Å, where Cu had 2 O at 1.84 Å, and lies 0.3 Å off the site, and one O atom has moved 1.7 Å off its site. At a charge of 0, with one unpaired electron and 57% of the atoms' spin on one W, it has 2 O at 1.73 to 1.98 Å, where Cu had 2 O at 1.84 Å, and lies 0.5 Å off the site, and one O atom has moved 1.7 Å off its site. At a charge of −1, it has 2 O at 1.73 to 1.98 Å, where Cu had 2 O at 1.84 Å, and lies 0.5 Å off the site, and one O atom has moved 1.6 Å off its site.", "The defect's own relaxation in HSE06 gained 0.08 eV at +3, 0.06 eV at +2, 0.12 eV at +1, 0.13 eV at 0 and 0.09 eV at −1.", "At a charge of 0 the defect can capture a hole from the valence-band top, which frees 1.02 eV. Its luminescence isn't settled, since its relaxation energy depends too much on the supercell. The atoms then move, by 6.5 amu^½ Å in mass-weighted distance. Any error in HSE06's gap passes into these energies.", "Where W has a partly filled d or f shell, its levels are less sure, since its starting structures and spins come from semilocal functionals, and a hybrid too can misplace such a shell. That near the valence-band top, and at so high a charge, (+2/+1) may not lie in the gap at all, given the error of the correction for the cell's size."], "on DD-RSH-CAM": ["Our DFT code then relaxed the perfect cell and six of the defect's structures in DD-RSH-CAM, on the same lattice. The perfect cell's atoms moved by up to 0.01 Å, which gained 0.01 eV, and the defect's structures were given the same moves beforehand. The valence-band top is the perfect cell's highest level, moved by DD-RSH-CAM's step from its k-point to the true top, and the gap of 2.3 eV is DD-RSH-CAM's by our DFT code. DD-RSH-CAM's share of exact exchange falls from 100% at short range to 12% at long range, which is the inverse of the crystal's electronic permittivity, and is half way between at 0.3 Å. In our tests DD-RSH-CAM gives Cu₂O its measured gap, but makes those of CuCl, CuBr and CuI 0.5 to 0.8 eV too wide.", "A charge of +3 isn't counted, since its last carriers may belong to the host, and stay near the defect only in so small a cell. But it may be a real state of the defect.", "At each structure's end our DFT code searched for a lower electronic state, with the net spin held, since that search didn't finish in the perfect cell. The atoms were held in that search, so it can miss a state that is lower only once they have moved. For the states that count it found none more than 0.03 eV lower.", "At a charge of +1 the defect was also relaxed from the structure and spin that it has in HSE06, which gave no clearly lower state that it holds tightly.", "With r²SCAN, VASP also relaxed the states that are stable or nearly so in a larger supercell, of 120 atoms whose images lie 12.7 Å apart, and corrected them likewise. That changed their energies by +0.07 eV at +2, −0.21 eV at +1, 0.00 eV at 0 and −0.22 eV at −1. DD-RSH-CAM wasn't run in that cell, and its energies at those charges are given the same changes. A still larger cell might move a level by up to as much again, either way. Any other charge takes the change of the nearest one that was repeated.", "As the Fermi level rises through the gap, the defect's charge seems to go from +3 to +1, then −1. (+3/+1) isn't settled, and came out 1.71 eV above the valence-band top and 0.63 eV below the conduction-band bottom. It takes more than one electron at once, but there the charge +2 lies 0.09 eV higher, so near that a negative U isn't shown. (+1/−1) isn't settled, and came out 2.13 eV above the valence-band top and 0.21 eV below the conduction-band bottom. It takes more than one electron at once, but there the charge 0 lies 0.04 eV higher, so near that a negative U isn't shown.", "Counting from the valence-band top, the study from r²SCAN's energies, in HSE06's gap of 2.0 eV, has (+1/0) at 1.21 eV; (0/−1) at 1.42 eV. That puts (+1/0) 0.82 eV and (0/−1) 0.61 eV below HSE06's conduction-band bottom.", "At a charge of +3, with two unpaired electrons, it has 2 O at 1.89 Å, where Cu had 2 O at 1.84 Å. At a charge of +1, with two unpaired electrons and 33% of the atoms' spin on one W and three Cu, it has 2 O at 1.72 to 1.90 Å, where Cu had 2 O at 1.84 Å, and one O atom has moved 1.6 Å off its site. At a charge of −1, it has 2 O at 1.72 to 1.95 Å, where Cu had 2 O at 1.84 Å, and lies 0.4 Å off the site, and one O atom has moved 1.6 Å off its site.", "The defect's own relaxation in DD-RSH-CAM gained 0.26 eV at +3, 0.18 eV at +2, 0.34 eV at +1, 0.32 eV at 0 and 0.24 eV at −1.", "The following capture's numbers are only for information, and aren't settled, since one of its two states isn't counted as stable. At a charge of +1 the defect can capture a hole from the valence-band top, which frees 1.62 eV. Its luminescence isn't settled, since the larger supercell changed its two charges' energies unequally, and gave no relaxation energy that applies to it, so these numbers are only for information. The atoms then rearrange, by 11.9 amu^½ Å in mass-weighted distance, and give 0.51 eV to phonons, so the emission peaks at 1.11 eV. An atom moves by 1.5 Å or more, even to the nearest copy of the final structure. Any error in DD-RSH-CAM's gap passes into these energies. So this capture's relaxation may include a step from one well to another, which one pair of parabolas doesn't describe, and no phonon energy, Huang–Rhys factor, barrier or width is given. This capture is at the level (+2/+1), 1.62 eV above the valence-band top and 0.72 eV below the conduction-band bottom. That isn't among the levels above, since the state at a charge of +2 misses being stable by 0.09 eV where it comes nearest. In that state, with three unpaired electrons, it has 2 O at 1.88 Å, where Cu had 2 O at 1.84 Å.", "Where W has a partly filled d or f shell, its levels are less sure, since its starting structures and spins come from semilocal functionals, and a hybrid too can misplace such a shell. "]}, "run_times": ["HSE06 single point, with a search for lower states, in our DFT code, 2 runs (54 atoms): 329 to 561 s each on 8 vCPUs (AMD EPYC).", "HSE06 relaxation, with a search for lower states, in our DFT code, 6 runs (54 atoms): 165 to 1,222 s each on 8 vCPUs (AMD EPYC, Intel Xeon).", "HSE06 band edges of the host in our DFT code (6 atoms): 7 s on 16 vCPUs (AMD EPYC).", "DD-RSH-CAM single point, with a search for lower states, in our DFT code, 2 runs (54 atoms): 2,139 to 2,525 s each on 8 vCPUs (AMD EPYC, Intel Xeon).", "DD-RSH-CAM relaxation, with a search for lower states, in our DFT code, 8 runs (54 atoms): 234 to 8,492 s each on 8 vCPUs (AMD EPYC, Intel Xeon).", "DD-RSH-CAM band edges of the host in our DFT code (6 atoms): 8 s on 16 vCPUs (AMD EPYC).", "HSE06 single point of a reference in our DFT code, 2 runs (1 atoms): 19 to 38 s each on 8 vCPUs (AMD EPYC).", "r²SCAN single point, with a search for lower states, in our DFT code, 4 runs (54 atoms): 103 to 216 s each on 8 vCPUs (AMD EPYC, Intel Xeon).", "r²SCAN single point of a reference in our DFT code, 2 runs (1 atoms): 4 s each on 8 vCPUs (AMD EPYC).", "G₀W₀ of the host in our DFT code (6 atoms): 28 s on 16 vCPUs (Intel Xeon).", "G₀W₀ of a doped supercell in our DFT code (54 atoms): 49 s on 16 vCPUs (Intel Xeon)."]}